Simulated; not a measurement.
{"formula": "Na2Ta4O11", "space_group": "R-3c", "property": "relaxed structure and ground state", "method": {"name": "PBE0", "program": "dft", "in_general": "The crystal is relaxed with density functional theory in a plane-wave PAW code, using PBE0, a hybrid functional with a quarter of exact exchange, with spin. DFT starts from a learned potential's guess (PET-MAD or PET-OMat) where that lies near the starting structure, and from the starting structure too where the guess goes far. A few collinear magnetic orders are tried wherever a moment survives, and the relaxation keeps the starting symmetry unless such an order lowers it. All this is at 0 K, for perfectly ordered crystals, without zero-point energy, spin–orbit coupling, a Hubbard U or long-range dispersion forces. Here r²SCAN relaxes each crystal first and searches its magnetic orders. PBE0 then relaxes it again on a coarser k-mesh, and its energy is corrected to the usual mesh by the change that r²SCAN shows between the two. In HSE06, where we tested it, that leaves an error of about 2 meV per atom in an insulator, and up to 20 in a metal. Where both functionals give a crystal no moments and a gap of over 0.15 eV, and r²SCAN shows that the coarser mesh displaces its structure, that is corrected in the same way."}, "values": {"volume_Å3_per_atom": 11.99, "density_g_per_cm3": 7.71, "formation_energy_eV_per_atom": -2.858, "band_gap_eV": 5.82, "least_direct_gap_eV": 5.96, "magnetic_order": "none"}, "structure": {"cell": {"a": 6.205, "c": 36.666}, "sites": [["Na", "12c", 0, 0, 0.1655], ["Ta", "6b", 0, 0, 0], ["Ta", "18e", 0.3635, 0, 0.25], ["O", "12c", 0, 0, 0.0939], ["O", "18e", 0.7516, 0, 0.25], ["O", "36f", 0.0316, 0.2767, 0.5308]], "relaxed_in": "PBE0", "starting_structure": "a measured one from the Crystallography Open Database", "before_relaxation": {"space_group": "R-3c", "cell": {"a": 6.198, "c": 36.56}, "sites": [["Na", "12c", 0, 0, 0.1676], ["Ta", "6b", 0, 0, 0], ["Ta", "18e", 0.3661, 0, 0.25], ["O", "12c", 0, 0, 0.0939], ["O", "18e", 0.75, 0, 0.25], ["O", "36f", 0.0327, 0.2723, 0.5309]]}}, "measured": ["Measured at 293 K: a = 6.198 Å and c = 36.560 Å (Revue de Chimie Minerale 22, 817, 1985; COD 1518102). The relaxed volume is 0.5% larger. In the measured cell, the relaxed fractional coordinates put every atom within 0.08 Å of its measured place."], "notes_on_the_results": {"notes": ["Relaxed Na₂Ta₄O₁₁: space group R-3c, 34 atoms in the primitive cell, 11.99 Å³ per atom, 7.71 g/cm³", "Neighbours: Na has 7 O (3 at 2.45, 1 at 2.62 and 3 at 2.72 Å). Ta1 has 6 O at 1.98 Å [TaO₆ octahedron]. Ta2 has 7 O (6 at 1.96 to 2.02 and 1 at 2.41 Å) [TaO₇ pentagonal bipyramid]. O1 has 3 Ta at 2.02 Å and 1 Na at 2.62 Å. O2 has 3 Ta (2 at 2.00 and 1 at 2.41 Å, the nearest two 156° apart). O3 has 2 Ta at 1.96 and 1.98 Å (135° apart) and 2 Na at 2.45 and 2.72 Å. The shortest Ta–Ta distance is 3.43 Å, Na–Ta 3.58 Å and Na–Na 3.58 Å.", "Formation energy: −2.858 eV per atom, from bcc Na (space group Im-3m), bcc Ta (space group Im-3m) and O₂ molecules.", "Magnetism: no moments.", "r²SCAN had relaxed the crystal to 12.02 Å³ per atom.", "Band gap (PBE0): 5.82 eV, indirect, from Γ to the zone-boundary point k = (0, 0.5, 1). The least direct gap is 5.96 eV, at the zone-boundary point k = (0, 0.5, 1). On this structure r²SCAN's gap is 4.02 eV, and its least direct gap is 4.14 eV. Here k is in the reciprocal axes of the conventional cell."]}, "run_times": {"this_calculation": ["The learned potential PET-MAD, first guess at the structure, which DFT may not use (34 atoms): 15 s on 4 vCPUs (AMD EPYC).", "r²SCAN single point, 2 runs (34 atoms): 8 s (16 k-points) and 27 s (32 k-points, spin-polarised) on 4 vCPUs.", "r²SCAN single point, 2 runs (34 atoms, 100 k-points): 6 to 9 s each on 16 vCPUs (AMD EPYC).", "r²SCAN relaxation (34 atoms, 32 k-points, 5 steps): 10 s on 16 vCPUs (AMD EPYC).", "PBE0 relaxation (34 atoms, 16 k-points, 4 steps): 70 s on 16 vCPUs (Intel Xeon).", "r²SCAN single point with band energies, 3 runs (34 atoms, 32 k-points): from 6 s (bands at 11 k-points) to 12 s (bands at 39 k-points) on 16 vCPUs (AMD EPYC), summing to 27 s.", "PBE0 single point (34 atoms, 16 k-points): 37 s on 16 vCPUs (Intel Xeon).", "Together these used 46 vCPU-minutes."]}}